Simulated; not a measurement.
{"formula": "NaLiTl2F8", "space_group": "P2/m", "property": "relaxed structure and formation energy", "method": {"name": "r²SCAN", "program": "our DFT code", "known_error": "On oxides and halides in our tests, it missed measured formation enthalpies by 0.07 eV per atom and volumes by 1% on average. Its competing phases and elements may have used any of our builds. Put on one zero, their energies agreed within 0.13 meV per atom in nine of ten, but about one magnetic run in fifty ended in another state."}, "notes": ["A learned potential took the relaxation's first steps, and DFT finished it. No distortion of lower symmetry was looked for, except any that an order of spins or orbitals brings, so the crystal may be unstable against one.", "The values with spin–orbit coupling rest on a further run, with no atom moved. All the others leave it out. In our tests on six compounds, our DFT code and VASP differed by 0.01 eV per atom on average in the coupling's effect on the formation energy.", "The hull is built from a list of measured and predicted phases of these elements, in the same method. Most of those were relaxed by a learned potential and then loosely by DFT, which in a few left the potential's cell as it was.", "Without spin–orbit coupling, which lowers free atoms of Tl, Pb, Bi and Po, the cohesive energy is too high.", "A label such as F1 counts that element's sites, in the structure's order.", "The formation energy is relative to bcc Na, bcc Li, hcp Tl and F₂ molecules.", "Our list of phases has no other structure of this formula, so none was compared.", "The gap of a halide in r²SCAN is typically 25 to 35% too narrow, by our tests."], "structure": {"cell": {"a": 5.367, "b": 3.754, "c": 7.457, "beta": 94.67}, "sites": [["Na", "1a", 0, 0, 0], ["Li", "1c", 0, 0, 0.5], ["Tl", "2n", 0.4629, 0.5, 0.7449], ["F", "2m", 0.2013, 0, 0.7239], ["F", "2m", 0.3172, 0, 0.2366], ["F", "2n", 0.253, 0.5, 0.4751], ["F", "2n", 0.26, 0.5, 0.9892]], "relaxed_in": "r²SCAN", "before_relaxation": {"source": "a calculated one from the Alexandria database", "space_group": "P2/m", "cell": {"a": 5.483, "b": 3.808, "c": 7.591, "beta": 94.18}, "sites": [["Na", "1a", 0, 0, 0], ["Li", "1c", 0, 0, 0.5], ["Tl", "2n", 0.464, 0.5, 0.7445], ["F", "2m", 0.2045, 0, 0.7225], ["F", "2m", 0.3152, 0, 0.2358], ["F", "2n", 0.2543, 0.5, 0.4755], ["F", "2n", 0.2605, 0.5, 0.9874]]}}, "values": {"formation_energy_eV_per_atom": -2.368, "energy_above_hull_meV_per_atom": 34, "cohesive_energy_eV_per_atom": 3.52, "band_gap_eV": 2.82, "gap_is_direct": false, "least_direct_gap_eV": 2.98, "density_g_per_cm3": 6.55, "volume_Å3_per_atom": 12.48, "magnetic_order": "none", "formation_energy_with_spin_orbit_eV_per_atom": -2.345, "band_gap_with_spin_orbit_eV": 2.84, "least_direct_gap_with_spin_orbit_eV": 2.93, "dimensions_of_bonding": 3, "is_polar": false, "nearest_neighbours_Å": {"Li–F": 1.91, "Tl–F": 2.2, "Na–F": 2.34}, "neighbours": {"Na": "8 F (4 at 2.34, 2 at 2.35 and 2 at 2.40 Å) [NaF₈ cube]", "Li": "8 F (2 at 1.91, 4 at 2.33 and 2 at 2.70 Å, the nearest two 180° apart)", "Tl": "8 F at 2.20 to 2.38 Å [TlF₈ cube]", "F1": "1 Li at 1.91 Å, 2 Tl at 2.34 Å and 1 Na at 2.40 Å", "F2": "2 Tl at 2.22 Å, 1 Na at 2.35 Å and 1 Li at 2.70 Å", "F3": "2 Tl at 2.22 and 2.33 Å and 2 Li at 2.33 Å", "F4": "2 Tl at 2.20 and 2.38 Å and 2 Na at 2.34 Å"}, "shortest_distances_of_other_pairs_Å": {"Li–Tl": 3.51, "Tl–Tl": 3.71, "Na–Li": 3.73, "Na–Tl": 3.75, "Na–Na": 3.75, "Li–Li": 3.75}, "lowest_mixture_of_other_formulas": [{"formula": "LiTlF4", "space_group": "I4_1/a", "share_of_atoms": 0.5, "formation_energy_eV_per_atom": -2.429, "structure_is_from": "OQMD"}, {"formula": "NaTlF4", "space_group": "P4/mmm", "share_of_atoms": 0.5, "formation_energy_eV_per_atom": -2.377, "structure_is_by_analogy": true}], "energy_above_that_mixture_meV_per_atom": 34}, "notes_on_the_results": {"notes": ["Through its 8 F, Na shares edges with 2 Na, 2 Li and 8 Tl. Through its 8 F, Li shares edges with 2 Na, 2 Li and 8 Tl. Through its 8 F, Tl shares edges with 4 Na, 4 Li and 4 Tl.", "No moments survive from a start with parallel spins.", "The band gap is indirect, from the zone-boundary point k = (0, 0.5, 0) to Γ. The least direct gap lies at Γ. Here k is in the reciprocal axes of the conventional cell."]}, "run_times": {"relaxation_and_ground_state": ["The learned potential PET-MAD, first guess at the structure, which DFT may not use (12 atoms): 13 s on 4 vCPUs (Intel Xeon).", "Our DFT code, r²SCAN single point, 3 runs (12 atoms): from 7 s (36 k-points) to 17 s (252 k-points) on 4 vCPUs (Intel Xeon), summing to 36 s.", "Our DFT code, r²SCAN relaxation (12 atoms, 60 k-points, 6 steps): 15 s on 4 vCPUs (Intel Xeon).", "Our DFT code, r²SCAN single point with band energies (12 atoms, 60 k-points, bands at 141 k-points): 10 s on 16 vCPUs (Intel Xeon).", "Our DFT code, r²SCAN single point with band energies, 2 runs (12 atoms, 60 k-points): 9 s (bands at 10 k-points) and 12 s (bands at 26 k-points) on 4 vCPUs (Intel Xeon).", "Our DFT code, r²SCAN+SOC single point with band energies (12 atoms, 36 k-points, bands at 13 k-points): 11 s on 16 vCPUs (Intel Xeon).", "Together these used 11 vCPU-minutes."]}}